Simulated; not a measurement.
{"formula": "Pt3GeSi2", "space_group": "P2_1/m", "property": "relaxed structure and formation energy", "method": {"name": "r²SCAN", "program": "our DFT code", "known_error": "On alloys and other crystals with few anions or none in our tests, it missed measured formation enthalpies by 0.05 eV per atom and volumes by 1.5% on average. Its competing phases and elements may have used any of our builds. Put on one zero, their energies agreed within 0.13 meV per atom in nine of ten, but about one magnetic run in fifty ended in another state."}, "notes": ["A learned potential took the relaxation's first steps, and DFT finished it. No distortion of lower symmetry was looked for, except any that an order of spins or orbitals brings, so the crystal may be unstable against one.", "The values with spin–orbit coupling rest on a further run, with no atom moved. All the others leave it out. In our tests on six compounds, our DFT code and VASP differed by 0.01 eV per atom on average in the coupling's effect on the formation energy.", "The hull is built from a list of measured and predicted phases of these elements, in the same method. Most of those were relaxed by a learned potential and then loosely by DFT, which in a few left the potential's cell as it was.", "In our tests the cohesive energies of 22 transition metals missed by 0.4 eV per atom on average, and a compound carries its elements' errors in proportion.", "The states at the Fermi level are averaged over about 0.1 eV.", "A label such as Pt1 counts that element's sites, in the structure's order.", "The formation energy is relative to fcc Pt, diamond Ge and diamond Si.", "Our list of phases has no other structure of this formula, so none was compared."], "structure": {"cell": {"a": 6.007, "b": 3.475, "c": 9.058, "beta": 101.14}, "sites": [["Pt", "2e", 0.0942, 0.25, 0.1507], ["Pt", "2e", 0.309, 0.25, 0.8266], ["Pt", "2e", 0.3182, 0.25, 0.505], ["Ge", "2e", 0.9537, 0.25, 0.6228], ["Si", "2e", 0.4938, 0.25, 0.2861], ["Si", "2e", 0.701, 0.25, 0.9633]], "relaxed_in": "r²SCAN", "before_relaxation": {"source": "a calculated one from the Alexandria database", "space_group": "P2_1/m", "cell": {"a": 6.057, "b": 3.491, "c": 9.145, "beta": 101.15}, "sites": [["Pt", "2e", 0.0953, 0.25, 0.15], ["Pt", "2e", 0.3084, 0.25, 0.8284], ["Pt", "2e", 0.3191, 0.25, 0.5077], ["Ge", "2e", 0.9522, 0.25, 0.6239], ["Si", "2e", 0.4942, 0.25, 0.2869], ["Si", "2e", 0.7001, 0.25, 0.9643]]}}, "values": {"formation_energy_eV_per_atom": -0.541, "energy_above_hull_meV_per_atom": 84, "cohesive_energy_eV_per_atom": 5.58, "band_gap_eV": 0.0, "states_at_fermi_level_per_eV_per_atom": 0.26, "unenhanced_sommerfeld_coefficient_mJ_per_K2_per_mol_of_atoms": 0.62, "density_g_per_cm3": 12.78, "volume_Å3_per_atom": 15.46, "magnetic_order": "none", "formation_energy_with_spin_orbit_eV_per_atom": -0.513, "band_gap_with_spin_orbit_eV": 0.0, "states_at_fermi_level_with_spin_orbit_per_eV_per_atom": 0.26, "dimensions_of_bonding": 3, "is_polar": false, "nearest_neighbours_Å": {"Pt–Si": 2.42, "Pt–Ge": 2.51}, "neighbours": {"Pt1": "4 Si (2 at 2.47, 1 at 2.48 and 1 at 2.63 Å), 2 Ge at 2.75 Å and 2 Pt at 3.02 Å", "Pt2": "5 Si (3 at 2.44 and 2 at 2.59 Å), 1 Ge at 2.54 Å and 3 Pt (1 at 2.93 and 2 at 3.02 Å)", "Pt3": "3 Si (1 at 2.42 and 2 at 2.66 Å), 3 Ge (2 at 2.51 and 1 at 2.61 Å) and 3 Pt (2 at 2.81 and 1 at 2.93 Å)", "Ge": "6 Pt at 2.51 to 2.75 Å and 2 Ge at 2.96 Å", "Si1": "6 Pt at 2.42 to 2.66 Å and 2 Si at 2.91 Å", "Si2": "6 Pt at 2.44 to 2.63 Å and 2 Si at 2.91 Å"}, "shortest_distances_of_other_pairs_Å": {"Ge–Si": 3.43}, "lowest_mixture_of_other_formulas": [{"formula": "Pt6Si5", "space_group": "P2_1/m", "share_of_atoms": 0.611, "formation_energy_eV_per_atom": -0.713, "structure_is_from": "the Materials Project"}, {"formula": "Pt2Ge3", "space_group": "Pnma", "share_of_atoms": 0.278, "formation_energy_eV_per_atom": -0.408, "structure_is_from": "the Materials Project"}, {"formula": "PtSi", "space_group": "Pnma", "share_of_atoms": 0.111, "formation_energy_eV_per_atom": -0.69, "structure_is_from": "the Materials Project"}], "energy_above_that_mixture_meV_per_atom": 84}, "notes_on_the_results": {"notes": ["No lower state came from starting with parallel spins."]}, "run_times": {"relaxation_and_ground_state": ["The learned potential PET-MAD, first guess at the structure, which DFT may not use (12 atoms): 12 s on 4 vCPUs (Intel Xeon).", "Our DFT code, r²SCAN single point, 2 runs (12 atoms): 13 s (168 k-points, light settings) and 17 s (48 k-points, spin-polarised) on 4 vCPUs (Intel Xeon).", "Our DFT code, r²SCAN single point, 3 runs (12 atoms): from 8 s (168 k-points, spin-polarised, light settings) to 9 s (480 k-points) on 16 vCPUs (AMD EPYC), summing to 25 s.", "Our DFT code, r²SCAN relaxation, 2 runs (12 atoms): 8 s (210 k-points, 6 steps) and 24 s (480 k-points, 5 steps) on 16 vCPUs (AMD EPYC).", "Our DFT code, r²SCAN single point with band energies (12 atoms, 252 k-points, bands at 327 k-points): 12 s on 16 vCPUs (AMD EPYC).", "Our DFT code, r²SCAN single point with density of states (12 atoms, 120 k-points, 960-point k-mesh for the density of states): 15 s on 16 vCPUs (AMD EPYC).", "Our DFT code, r²SCAN+SOC single point with density of states (12 atoms, 120 k-points, 960-point k-mesh for the density of states): 41 s on 16 vCPUs (AMD EPYC).", "Together these used 36 vCPU-minutes."]}}